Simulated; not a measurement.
{"fragment": "CH3CH2C", "formula": "C3H5", "face": "Mo₅Si₃(110)", "about": "Part of a network of reactions for the thermal atomic layer deposition of Mo5Si3 on itself. The slab was cut from the crystal at rev-vdW-DF2's lattice (a = 9.661, c = 4.905 Å), and is 6.8 Å thick, with its lowest 39% of atoms held and Si outermost. In rev-vdW-DF2 it had the lowest surface energy of 18 endings of 3 low-index faces that aren't polar, each in its smallest cell, at chemical potentials midway between those of the film's equilibria with its two neighbouring solids. In rev-vdW-DF2's tests of this slab with Cl, CO and an adatom, a finer k-mesh than the energies' moved an energy of adsorption by up to 0.01 eV (0.7%), a wider cell (where the site was the same) by 0.010 eV (0.5%), and more held layers by 0.11 eV (5.8%), where the percentages are of those energies' mean size.", "method": "Plane-wave PAW DFT. rev-vdW-DF2 made the structures and vibrations, from starts that learned potentials proposed, and r²SCAN+rVV10, optB88-vdW and RPBE are single points on those structures. optB88-vdW is close kin to rev-vdW-DF2, so their agreement shows little, and RPBE has no dispersion, so it binds large fragments too weakly. A star marks what is adsorbed. Each fragment is alone in its cell on a clean face, where a film that grows is crowded and rough. Energies are electronic, with no zero-point energy unless they say so. The slab is Mo30Si24, with its lowest 21 atoms held, in a cell of 1.01 nm² by 25 Å, with a dipole correction. Its k-mesh is 2×2 shifted for structures and 3×3 for energies, which are extrapolated from a Gaussian smearing of 0.2 eV. Each energy had a search for lower electronic states. rev-vdW-DF2's also tested for a magnet, and the other methods have spin only where it found one. Free molecules and solids were relaxed in rev-vdW-DF2 too, in cells and meshes of their own, and each method has one cutoff for them and the slab. Atoms count as bonded within 1.22 times the sum of their covalent radii plus 0.1 Å, and hollows of different stacking aren't told apart. Wavenumbers are with the slab held still, so by the reduced mass the stretch of a bond to one of its atoms is too low, by up to about half where that atom is much the lighter.", "search": "The learned potential PET-MAD relaxed 112 starts, which were made by docking it at random sites. It then tried 64 changes to the lowest. Another learned potential relaxed 144 more starts. DFT relaxed 5 of the proposed structures.", "known_errors": ["Against 9 binding energies of H, O and small molecules on Ru, Rh and Ir, derived from measurements, the mean absolute error was 0.33 eV (29% of the mean size) in rev-vdW-DF2, 0.49 (43%) in r²SCAN+rVV10, 0.33 (29%) in optB88-vdW and 0.29 (25%) in RPBE. In rev-vdW-DF2, all of them were too strong. RPBE's error is mostly that of NH₃ and two alkanes, which it binds too weakly or not at all. In rev-vdW-DF2, 7 differences between them of over 0.2 eV (0.61 on average) were 25% off, and 100% had the right sign. So rev-vdW-DF2 missed our pass mark (0.2 eV and 25%, with differences under 50% off and 85% right in sign). Trends between faces are barely tested. No measured case had a halogen, a precursor or a large ligand, or was on Mo or a compound.", "A random 75 early fragments were searched again, about three times as hard and from another seed. In rev-vdW-DF2 that found a state over 0.1 eV lower (3% of a mean formation energy) in 6 of them, by at most 0.8 eV. The larger ones among them had had about 50 to 65 starts on PET-MAD, where later ones have 112."], "first_starts_that_became_something_else_on_PET-MAD": {"CH3CCH* + H*": 1}, "formation_energy_eV": {"reaction": "3 CH4(g) → CH3CH2C* + 3.5 H2(g)", "rev-vdW-DF2": 1.88, "r²SCAN+rVV10": 2.14, "optB88-vdW": 1.86, "RPBE": 2.85, "range": "0.99 eV, 45% of their mean size (0.28 eV without RPBE)", "signs": "agree"}, "in_rev-vdW-DF2": {"bonded": "C to 2 Mo and 1 Si", "bonds_to_the_slab_Å": {"C1–Si(s)": [1.99], "C1–Mo(s)": [2.09, 2.09]}, "own_bonds_Å": {"C1–C2": 1.51, "C2–H3": 1.11, "C2–H4": 1.11, "C2–C5": 1.53, "C5–H6": 1.1, "C5–H7": 1.1, "C5–H8": 1.1}, "bader_charge_e": -1.06, "bader_charges_e": {"C1": -1.13, "C2": 0.07, "H3": -0.0, "H4": -0.0, "C5": 0.03, "H6": -0.01, "H7": -0.0, "H8": -0.01}, "work_function_eV": {"clean": 4.92, "with_it": 4.7}, "d_band_centre_of_the_bonded_atoms_when_clean_eV": -0.32, "largest_move_of_a_slab_atom_Å": 0.13, "wavenumbers_cm-1": "64 83 158 211 259 375 436 471 765 913 1021 1041 1085 1231 1267 1348 1405 1435 1444 2876 2909 2934 2997 3010", "poses_and_their_eV_above_it_on_the_structures_mesh": [["C to 2 Mo and 1 Si", 0.0], ["C to 2 Mo and 1 Si", 0.05], ["C to 1 Mo and 2 Si", 0.09], ["C to 1 Mo and 2 Si", 0.11]], "structure_Å": "C1 0.00 0.00 0.39; C2 -0.20 0.18 1.87; H3 -0.03 1.24 2.14; H4 -1.25 -0.04 2.13; C5 0.73 -0.71 2.69; H6 0.56 -1.77 2.46; H7 0.57 -0.56 3.77; H8 1.79 -0.49 2.47; Si(s) -1.15 1.07 -0.84; Mo(s) 1.60 0.41 -0.90; Mo(s) -0.29 -1.62 -0.90"}, "run_times": ["a search for a fragment's poses with the learned potential PET-MAD (62 atoms): 443 s on 16 vCPUs (Intel Xeon).", "relaxations with a learned potential, and not DFT (62 atoms): 21 s on one shared H100.", "rev-vdW-DF2 relaxation of a slab, 6 runs (54 to 62 atoms): 20 to 269 s each on 16 vCPUs (AMD EPYC, Intel Xeon).", "rev-vdW-DF2 single point on a slab, with a search for lower electronic states, 4 runs (54 to 62 atoms): 17 to 354 s each on 16 vCPUs (AMD EPYC, Intel Xeon).", "r²SCAN+rVV10 single point on a slab, with a search for lower electronic states, 2 runs (54 to 62 atoms): 51 to 110 s each on 16 vCPUs (AMD EPYC, Intel Xeon).", "optB88-vdW single point on a slab, with a search for lower electronic states, 2 runs (54 to 62 atoms): 41 to 95 s each on 16 vCPUs (Intel Xeon).", "RPBE single point on a slab, with a search for lower electronic states, 2 runs (54 to 62 atoms): 41 to 113 s each on 16 vCPUs (Intel Xeon).", "rev-vdW-DF2 force constants of an adsorbate by finite differences in the DFT code, 2 runs (62 atoms): 241 to 479 s each on 16 vCPUs (AMD EPYC, Intel Xeon)."]}